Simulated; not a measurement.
{"formula": "KNaPuBr6", "space_group": "P-31c", "property": "band gap", "method": {"name": "HSE06, without phonons or spin–orbit coupling", "program": "dft", "known_error": "We have no test on such magnets, and in our tests on four magnetic dioxides of actinides HSE06 missed the measured gap by 0.3 eV on average."}, "notes": ["The least direct gap is taken within one spin.", "Spin–orbit coupling, which is left out, splits a partly filled f shell, and may change this gap markedly.", "The remaining notes are on the crystal's structure and ground state.", "A partly filled 5f shell has several states in r²SCAN, and a calculation can end in one that is up to 0.1 eV per atom above the lowest, with another gap and another ranking of the magnetic orders.", "r²SCAN puts the filled 5f levels of plutonium too high and the empty ones too low, so the real gap may be much wider than r²SCAN's, as it was by 1.5 to 2 eV in our tests of three dioxides.", "r²SCAN+rVV10 can choose the wrong magnetic order, or give one to a crystal that really has none."], "caution": "The crystal's structure or ground state is in some doubt; see the notes after the results.", "values": {"band_gap_eV": 2.19, "gap_type": "indirect", "valence_top_at": "Γ", "conduction_bottom_at": "M", "least_direct_gap_eV": 2.23, "least_direct_gap_at": "Γ", "band_gap_with_spin_orbit_eV": null}, "structure": {"cell": {"a": 7.393, "c": 13.403}, "sites": [["K", "2b", 0, 0, 0], ["Na", "2c", "1/3", "2/3", 0.25], ["Pu", "2d", "2/3", "1/3", 0.25], ["Br", "12i", 0.017, 0.3734, 0.6314]], "relaxed_in": "r²SCAN+rVV10", "starting_structure": "a calculated one from the Alexandria database"}, "ground_state": {"method": "r²SCAN+rVV10", "program": "dft", "energy_above_hull_meV_per_atom": 20, "band_gap_eV": 0.99, "band_gap_with_spin_orbit_eV": 1.03, "magnetic_order": "ferromagnetic", "kind_of_order_is_decided_in_this_method": false}, "notes_on_the_results": {"notes": ["Both edges belong to the majority spin.", "HSE06 with spin–orbit coupling isn't set up here for magnets. The change that the coupling makes in r²SCAN+rVV10 would leave a gap of 2.23 eV, but what it does to this partly filled shell there needn't hold in HSE06.", "The remaining notes are on the crystal's structure and ground state.", "The ground state's moments on plutonium are the spins alone, without the orbital moments that spin–orbit coupling brings. The real moments on plutonium, and their order, may be quite different, or they may vanish.", "The magnetic order is undecided, since the lowest states are too close to rank with confidence.", "A distortion to a lower symmetry strains the crystal by up to 1.2% and shifts atoms by up to 0.05 Å, which is averaged out in the structure that is given."]}, "run_times": {"this_property": ["HSE06 single point with band energies, 2 runs (18 atoms, 16 k-points, bands at 4 k-points, spin-polarised): 13 to 40 min each on 32 vCPUs (Intel Xeon).", "PBEsol+U single point, 3 runs (18 atoms, 4 k-points, spin-polarised): 22 s to 2.0 min each on 4 vCPUs (Intel Xeon), summing to 4.2 min.", "PBEsol+U search for the lowest filling of the orbitals (18 atoms, 4 k-points, spin-polarised, light settings): 10 min on 4 vCPUs (Intel Xeon).", "Together these used 29 vCPU-hours."]}}